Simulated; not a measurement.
{"formula": "Bi12GeO20", "space_group": "I23", "property": "an insulator's quasiparticle gap, as photoemission measures it", "method": {"name": "G₀W₀, starting from the crystal as relaxed in r²SCAN", "program": "dft", "settings": {"start": "PBE"}, "as_run": ["G₀W₀ from PBE, by the DFT code, on the structure that r²SCAN relaxed in the DFT code, with the screening's full dependence on frequency and without spin–orbit coupling or phonons."], "by_quantity": ["band gap, least direct gap: G₀W₀ from PBE"], "in_general": "One step of many-body perturbation theory corrects a starting functional's band edges for screened exchange and correlation. Excitons, phonons and spin–orbit coupling, which usually lower absorption edges, are left out. Started from r²SCAN it averaged 0.1 eV above 24 simple solids' measured gaps, and started from HSE06 0.3, scattering by 0.2. From r²SCAN, shallow filled d levels left gaps too narrow, by 1.4 eV in CuCl and 0.5 in ZnO, probably partly because our basis is incomplete. The DFT code calculates the quasiparticle levels. Our own scripts extrapolate them in plane waves and k-points, interpolate the corrections onto the crystal's denser bands, and for heavy atoms may estimate spin–orbit coupling from its effect in r²SCAN.", "caveats": ["One step of GW depends on its start. From PBE it usually leaves gaps too narrow, most with shallow filled d levels, or where it more than doubles PBE's gap."]}, "notes": ["G₀W₀ from PBE, by the DFT code, on the structure that r²SCAN relaxed in the DFT code, with the screening's full dependence on frequency and without spin–orbit coupling or phonons."], "values": {"band_gap_by_G₀W₀_from_PBE_in_eV": 3.62, "least_direct_gap_by_G₀W₀_from_PBE_in_eV": 3.95, "excess_of_the_least_direct_gap_over_the_band_gap_by_G₀W₀_from_PBE_in_eV": 0.33}, "structure": {"cell": {"a": 10.191}, "sites": [["Bi", "24f", 0.0165, 0.1762, 0.6813], ["Ge", "2a", 0, 0, 0], ["O", "8c", 0.1003, 0.1003, 0.1003], ["O", "8c", 0.3049, 0.3049, 0.3049], ["O", "24f", 0.0127, 0.3663, 0.2515]], "relaxed_in": "r²SCAN", "starting_structure": "a measured one from the Crystallography Open Database"}, "notes_on_the_results": {"notes": ["Band gap by G₀W₀: 3.62 eV, indirect, from Γ to H. The least direct gap is 3.95 eV, at a point near k = (0.6, 0, 0). Here k is in the reciprocal axes of the conventional cell.", "In PBE, G₀W₀'s two edge states lie 2.54 eV apart. With bare exact exchange in place of PBE's exchange and correlation they would lie 10.3 eV apart, so screening takes back 6.7 eV. The quasiparticles' weights Z are 0.74 at the top and 0.81 at the bottom.", "Convergence: 16 k-points, with the screening and the empty bands cut off at 100 eV, give an unconverged 3.18 eV. Extrapolating the mesh, from 8 and 16 points, changes that by 0.00 eV. Extrapolating the basis, by runs with harder PAW files and cutoffs of up to 260 eV on a coarser mesh, and by a remainder that is fitted to higher cutoffs in small cells, changes it by +0.44 eV. The numerical error is about ±0.10 eV, mostly from the basis.", "Spin–orbit coupling narrows r²SCAN's gap by 0.33 eV."], "on_the_method": {"caveats": ["The numerical error is about ±0.10 eV, mostly from the basis."], "uncertainty_of_the_calculation": {"band gap": "0.1 eV"}}}, "run_times": {"this_calculation": ["G₀W₀@PBE quasiparticle energies with their ground state, 3 runs (33 atoms): from 2.4 min (2×2×2 k-mesh, 1,359 bands, 100 eV screening cutoff) to 14 min (16 k-points, 1,359 bands, 100 eV screening cutoff) on 16 vCPUs (AMD EPYC), summing to 19 min.", "G₀W₀@PBE quasiparticle energies with their ground state, 2 runs (33 atoms, 1 k-point): 94 s (1,359 bands, 100 eV screening cutoff) and 14 min (1,498 bands, 105 eV screening cutoff) on 4 vCPUs (AMD EPYC).", "G₀W₀@PBE quasiparticle energies with their ground state (33 atoms, 1 k-point, 5,243 bands, 260 eV screening cutoff): 9.8 min on 60 vCPUs (AMD EPYC).", "r²SCAN single point with band energies, 2 runs (33 atoms, 3×3×3 k-mesh): 17 s (bands at 2 k-points) and 31 s (bands at 1 k-point) on 4 vCPUs (AMD EPYC).", "r²SCAN+SOC single point with band energies (33 atoms, 3×3×3 k-mesh, with a search for the band edges over many further k-points): 12 min on 16 vCPUs (AMD EPYC).", "Together these used 19 vCPU-hours."]}}